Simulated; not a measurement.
{"formula": "SbO2H5F6", "space_group": "P-1", "property": "Bader charges", "method": {"name": "r²SCAN+rVV10, with Bader's analysis of the density", "program": "our DFT code", "known_error": "In our tests on over 100 crystals, our DFT code's and VASP's mean charges of an element differed by 0.01 e in the median, and by about 0.3 e at most, in perchlorates, where our DFT code's match a calculation with all the electrons."}, "notes": ["A Bader charge is not an oxidation state: in a salt it's usually smaller, and in an alloy it also counts how the atoms share the space.", "Our own script averages the atoms' charges, and gives any maximum of the density on a bond between two like atoms of a non-metal or metalloid to those atoms.", "The values leave out spin–orbit coupling.", "The remaining notes are on the crystal's structure and ground state.", "In a crystal of molecules, the gap in r²SCAN+rVV10 was typically 35 to 45% narrower than by G₀W₀ in our tests."], "values": {"mean_charges_e": {"Sb": 3.41, "O": -1.22, "H": 0.67, "F": -0.72}, "mean_basin_volumes_Å3": {"Sb": 8.1, "O": 17.2, "H": 1.5, "F": 15.2}}, "structure": {"cell": {"a": 6.376, "b": 7.495, "c": 7.598, "alpha": 100.6, "beta": 109.08, "gamma": 114.51}, "sites": [["Sb", "2i", 0.4597, 0.1902, 0.7626], ["O", "2i", 0.0416, 0.5045, 0.6675], ["O", "2i", 0.0767, 0.1431, 0.1505], ["H", "1a", 0, 0, 0], ["H", "1g", 0, 0.5, 0.5], ["H", "2i", 0.0467, 0.38, 0.684], ["H", "2i", 0.1702, 0.2792, 0.1405], ["H", "2i", 0.1927, 0.1391, 0.2691], ["H", "2i", 0.2062, 0.6295, 0.7669], ["F", "2i", 0.1482, 0.1907, 0.7128], ["F", "2i", 0.2289, 0.8074, 0.1831], ["F", "2i", 0.2702, 0.8939, 0.6435], ["F", "2i", 0.3529, 0.5091, 0.1178], ["F", "2i", 0.4274, 0.2148, 0.5121], ["F", "2i", 0.4976, 0.1885, 0.0211]], "relaxed_in": "r²SCAN+rVV10", "starting_structure": "a calculated one from the Materials Project"}, "ground_state": {"method": "r²SCAN+rVV10", "program": "our DFT code", "energy_above_hull_meV_per_atom": 0, "magnetic_order": "none"}, "notes_on_the_results": {"notes": ["The basins leave out 3% of the cell, where the density is under 0.001 electrons per bohr³.", "The remaining notes are on the crystal's structure and ground state.", "The crystal's relaxation began in space group P1 with 28 atoms in the primitive cell, and ended within 0.03 Å of the higher symmetry of space group P-1."]}, "run_times": {"this_property": ["Our DFT code, r²SCAN+rVV10 single point with Bader charges (28 atoms, 150 k-points): 34 s on 16 vCPUs (Intel Xeon)."]}}